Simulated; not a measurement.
{"formula": "NaCr2Cl6", "space_group": "C2/m", "property": "magnetic ground state among collinear orders", "method": {"name": "r²SCAN+U (U = 1 eV on Cr)", "program": "dft", "known_error": "On oxides and halides with a U in our tests, it told rightly whether a magnet has a net moment or is an antiferromagnet in 158 of 184, missed measured ordered moments by 0.3 μB on average, and gave an order to 10 of 11 that really have none. Its competing phases and elements may have used any of our builds. Put on one zero, their energies agreed within 0.13 meV per atom in nine of ten, but about one magnetic run in fifty ended in another state."}, "notes": ["The moments are spins alone, and a site's is that within a sphere whose radius is about 0.4 of its atom's shortest bond.", "In our tests on five chlorides and bromides, the gap in r²SCAN with a U was up to 1.5 eV too narrow.", "With a U, an order of the d orbitals can distort a crystal far more than it really does."], "caution": "Some of these results are doubtful; see the notes after them.", "structure": {"cell": {"a": 6.178, "b": 11.111, "c": 6.081, "beta": 90.36}, "sites": [["Na", "2a", 0, 0, 0], ["Cr", "4h", 0, 0.3302, 0.5], ["Cl", "4i", 0.3555, 0, 0.7157], ["Cl", "8j", 0.1878, 0.1816, 0.272]], "relaxed_in": "r²SCAN+U (U = 1 eV on Cr)", "starting_structure": "a calculated one from the Alexandria database"}, "values": {"magnetic_order": "ferromagnetic", "kind_of_order_is_decided_in_this_method": false, "net_moment_μB_per_formula_unit": 7.0, "magnetisation_T": 0.39, "site_moments_μB": {"Cr": 3.15}, "list_of_orders": [{"order": "spins opposed in none of the Cr–Cr pairs at 3.57 Å, all at 6.08 Å and all at 7.03 Å", "energy_meV_per_magnetic_atom": -0.1}, {"order": "parallel spins", "energy_meV_per_magnetic_atom": 0}, {"order": "spins opposed in half of the Cr–Cr pairs at 3.57 Å, half at 6.08 Å and all at 7.03 Å", "energy_meV_per_magnetic_atom": 0.4}, {"order": "spins opposed in half of the Cr–Cr pairs at 3.57 Å, half at 6.08 Å and none at 7.03 Å", "energy_meV_per_magnetic_atom": 0.4}, {"order": "spins opposed in all of the Cr–Cr pairs at 3.57 Å, all at 6.08 Å and none at 7.03 Å", "energy_meV_per_magnetic_atom": 0.8}]}, "ground_state": {"method": "r²SCAN+U", "program": "dft", "energy_above_hull_meV_per_atom": 25}, "notes_on_the_results": {"notes": ["By their coarse meshes of k-points, the list's energies can be several meV off.", "The lowest orders that were compared lie within 1 meV per magnetic atom of each other, so in this method the crystal would order only below about 10 K, if at all, unless other pairs of spins couple more strongly.", "The crystal's relaxation began in space group P-31m with 9 atoms in the primitive cell, and didn't keep that symmetry.", "The magnetic order is undecided, since the lowest states are too close to rank with confidence. One of them has opposed spins and no net moment, and the values are for another.", "No state is clearly lower than this one, of those found from 15 collinear starts. The list's distances and energies, per Cr, are from rougher runs with fewer k-points, on the structure relaxed from parallel spins. With the full k-points, and relaxed only where that promised a gain, the best other state lies 0.1 meV per Cr lower. That is so slight that parallel spins are shown by convention. The list leaves out further states, from +0.5 up.", "The electrons with a U may settle in several states, and this is the lowest that a search found in this cell. The orbitals with a U have less symmetry than the starting structure, and the atoms were free to follow. A run that starts from free atoms' orbitals, with high parallel spins, ends instead in another metallic state. That lies 9 meV per atom above the lowest state that a search of the orbitals finds, with both on a starting guess that a learned potential had relaxed and DFT hadn't."]}}